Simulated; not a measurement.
{"formula": "Mo2O4(P2O7)", "space_group": "Pnma", "property": "point defect", "of": {"defect": "C on O's site", "site": ["O", "8d", 0.2265, 0.5558, 0.4703]}, "method": {"name": "r²SCAN supercell at one k-point, searched from several starting structures in PBEsol, corrected for its size, and set against HSE06's band edges", "program": "VASP 6.6.1, with our DFT code for the band edges and the permittivity, and pydefect 0.10.1 for the correction", "known_error": "Twenty-four acceptors' levels were 0.26 eV from measured ones on average, and mostly too deep; formation energies were 0.5 eV off for Schottky and Frenkel pairs, nearly all in halides, and a like calculation of neutral oxygen vacancies was 0.8 eV off."}, "notes": ["The remaining notes are on the crystal's structure and ground state.", "A real form can lie above another if it is made at high pressure or temperature. DFT can also misrank two forms, as r²SCAN puts rutile above anatase, and hcp Co above bcc.", "In a wide-gap oxide of Ti, V, Nb, Ta, Mo or W, the gap in r²SCAN is typically 0 to 15% below the measured edge of absorption, by our tests."], "caution": "Some of these results are doubtful; see the notes after them.", "structure": {"cell": {"a": 12.681, "b": 6.315, "c": 10.621}, "sites": [["Mo", "4c", -0.0005, 0.25, 0.2231], ["Mo", "4c", 0.2498, 0.25, 0.4778], ["P", "4c", 0.0306, 0.25, 0.6883], ["P", "4c", 0.3436, 0.25, 0.9861], ["O", "4c", 0.046, 0.25, 0.0758], ["O", "4c", 0.107, 0.25, 0.5806], ["O", "4c", 0.112, 0.25, 0.3145], ["O", "4c", 0.3299, 0.25, 0.6019], ["O", "4c", 0.3363, 0.25, 0.3516], ["O", "4c", 0.4101, 0.25, 0.1006], ["O", "4c", 0.414, 0.25, 0.8633], ["O", "8d", 0.037, 0.0547, 0.7719], ["O", "8d", 0.2265, 0.5558, 0.4703]], "relaxed_in": "r²SCAN", "starting_structure": "a measured one from the Crystallography Open Database"}, "values": {"stable_charges": null, "transition_levels": null, "formation_energy_with_fermi_level_at_valence_band_top_eV": null, "formation_energy_with_fermi_level_in_mid_gap_eV": null}, "ground_state": {"method": "r²SCAN", "program": "our DFT code", "energy_above_hull_meV_per_atom": 17, "magnetic_order": "none"}, "notes_on_the_results": {"notes": ["Charges from +4 to −2 were calculated, in a supercell of 120 atoms whose images lie 12.4 Å apart. There, at one mean-value k-point, away from Γ, VASP relaxed 26 defect structures with PBEsol, and then, with r²SCAN, the best at each charge that the defect held. A relaxation stops, often at its first step in the second functional, once it is predicted to gain under 4 meV more in the first or 8 meV in the second, and that gain is counted. One that runs out of steps may have up to 50 meV left. The size correction (after Kumagai and Oba) uses a static permittivity of 5.9 to 10.5 by axis. Of three sites it is on the one that is lowest at a charge of −2, by 0.55 and 1.40 eV in PBEsol. Its other charges were started only there, and on another site its levels may differ. Of the nine sites that O has, only three were calculated.", "The band edges are HSE06's, by our DFT code, 4.2 eV apart. Aligned by the mean electrostatic potential, HSE06's valence-band top lies 0.76 eV below r²SCAN's, and its conduction-band bottom 0.35 eV above r²SCAN's, whose gap is 3.10 eV with the supercell's settings. Unless it is said below, a deep level stays put while those edges move, so its depth changes by that edge's shift.", "The defect's levels aren't settled, since at a charge of +4, −1 and −2 the whole cell rearranged. Started from the same rearrangement, the perfect supercell gains nothing that matters in PBEsol, so the rearrangement is the defect's own, and reaches too far for this cell.", "The study goes on without counting those runs of the defect, so none of the numbers below is settled. As the Fermi level rises through the gap, the defect's charge goes from +4 to +3, then +2, then +1, then 0. (+4/+3) lies 0.36 eV above the valence-band top and 3.86 eV below the conduction-band bottom. (+3/+2) lies 1.04 eV above the valence-band top and 3.18 eV below the conduction-band bottom. (+2/+1) lies 1.60 eV above the valence-band top and 2.62 eV below the conduction-band bottom. (+1/0) lies 3.33 eV above the valence-band top and 0.89 eV below the conduction-band bottom.", "At a charge of 0, with two unpaired electrons and 66% of the atoms' spin on three Mo, it has 1 O at 1.25 Å and 1 Mo at 2.00 Å, where O had 1 P at 1.52 Å and 1 Mo at 1.96 Å (of which 1 P is now 1.81 Å away), and lies 0.4 Å off the site, and one O atom has moved 1.2 Å towards the defect's site. At a charge of +1, with one unpaired electron and 72% of the atoms' spin on two Mo, it has 1 O at 1.21 Å and 1 Mo at 2.15 Å, where O had 1 P at 1.52 Å and 1 Mo at 1.96 Å (of which 1 P is now 1.86 Å away), and lies 0.6 Å off the site, and one O atom has moved 1.5 Å towards the defect's site. At a charge of +2, it has 1 O at 1.24 Å, where O had 1 P at 1.52 Å and 1 Mo at 1.96 Å (of which 1 Mo is now 2.16 Å away and 1 P is now 1.88 Å away), and lies 1.1 Å off the site, and 2 O atoms have moved 0.6 to 0.8 Å off their sites. At a charge of +3, with one unpaired electron and 58% of the atoms' spin on one O and one Mo, it has 1 O at 1.19 Å, where O had 1 P at 1.52 Å and 1 Mo at 1.96 Å (of which 1 Mo is now 2.31 Å away and 1 P is now 1.91 Å away), and lies 0.8 Å off the site, and one O atom has moved 1.2 Å towards the defect's site. At a charge of +4, it has 1 O at 1.20 Å, where O had 1 P at 1.52 Å and 1 Mo at 1.96 Å (of which 1 Mo is now 2.77 Å away and 1 P is now 1.86 Å away), and lies 1.4 Å off the site, and 5 O atoms have moved 0.7 to 0.9 Å off their sites.", "Formation energy, not settled: 5.14 eV with the Fermi level in mid-gap (0.03 eV at the valence-band top and 6.36 eV at the conduction-band bottom), under the conditions of growth that favour the defect most, with chemical potentials, counted from the elements at 0 K, of −1.90 eV for C and −1.10 eV for O, in equilibrium with solid CO₂ from the Materials Project, solid Mo₃O₆(P₂O₇) (structure by analogy) and solid Mo₂O₂(PO₄)(P₂O₇) from the Materials Project.", "At a charge of +2 the defect can capture an electron from the conduction-band bottom, which frees 2.62 eV. Its luminescence isn't settled, since its levels aren't, so these numbers are only for information. The atoms then move, by 19.0 amu^½ Å in mass-weighted distance, and give 1.07 eV to phonons, so the emission peaks at 1.55 eV. Of that relaxation, 0.07 eV is the correction for the cell's size, mostly for the ions' polarisation beyond it. The motion and its forces are only those within the cell. By the forces that set off that motion, the phonons' mean energy is 68 meV, and so the Huang–Rhys factor is 16. That makes the band 0.63 eV wide at half its height in the cold, and 0.68 eV at 300 K. The two states' parabolas cross 0.56 eV up, which is the classical barrier to capture without light. Any error in HSE06's gap passes into these energies.", "At a charge of +4, +3, −1 and −2 at least one starting structure didn't settle, or rearranged the whole cell, and is left out.", "These further numbers aren't settled. States at a charge of +4 and −1 aren't counted, since the whole cell rearranged. If they are counted, then by r²SCAN's own states, at +4, +3, +2, +1, 0, −1 and −2, (+4/+1) lies 1.97 eV above the valence-band top, and (0/−1) lies 0.66 eV below the conduction-band bottom.", "No charge more positive than +4 was calculated, though it may reach one, so a level may be missing, and the formation energy too high. Each charge's spin was chosen at a k-point that splits degenerate levels, and in PBEsol unless another came close there, so a higher one may be the true one. Only the nearest neighbours are listed, so longer bonds may be left out.", "The remaining notes are on the crystal's structure and ground state.", "The crystal lies 17 meV per atom above another structure of this formula, one built by analogy with a form of W₂P₂O₁₁, in space group Pnma too but with its atoms arranged differently."]}, "run_times": {"this_property": ["Our DFT code, r²SCAN single point (60 atoms, 12 k-points): 30 s on 4 vCPUs (AMD EPYC).", "Our DFT code, HSE06 single point with band energies (60 atoms, 12 k-points, bands at 2 k-points): 5.6 min on 32 vCPUs (AMD EPYC).", "Our DFT code, r²SCAN single point with band energies (60 atoms, 45 k-points, bands at 4 k-points): 19 s on 16 vCPUs (AMD EPYC).", "Our DFT code, r²SCAN DFPT Γ-point phonons, permittivity and Born charges with their ground state (60 atoms, 12 k-points, further k-points of its own for the field's response): 3.7 min on 16 vCPUs (AMD EPYC).", "pydefect, finite-size charge corrections, 36 runs: 2 to 4 s each on 4 vCPUs (AMD EPYC), summing to 91 s.", "Its runs, timed or not, include those on the perfect crystal, and any on an element, but not those behind its hull of competing phases."]}}